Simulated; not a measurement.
{"formula": "HfZr2Ge2", "space_group": "P4/mbm", "property": "Bader charges", "method": {"name": "r²SCAN, with Bader's analysis of the density", "program": "our DFT code", "known_error": "In our tests on over 100 crystals, our DFT code's and VASP's mean charges of an element differed by 0.01 e in the median, and by about 0.3 e at most, in perchlorates, where our DFT code's match a calculation with all the electrons."}, "notes": ["A Bader charge is not an oxidation state: in a salt it's usually smaller, and in an alloy it also counts how the atoms share the space.", "Our own script averages the atoms' charges, and gives any maximum of the density on a bond between two like atoms of a non-metal or metalloid to those atoms.", "Electrons between the atoms, as in an electride, count as an atom's unless the density has a maximum there.", "The values leave out spin–orbit coupling."], "structure": {"cell": {"a": 7.166, "c": 3.75}, "sites": [["Hf", "2a", 0, 0, 0], ["Zr", "4h", 0.17, 0.67, 0.5], ["Ge", "4g", 0.3696, 0.8696, 0]], "relaxed_in": "r²SCAN", "starting_structure": "a calculated one from the Alexandria database"}, "values": {"mean_charges_e": {"Hf": 0.83, "Zr": 1.24, "Ge": -1.66}, "mean_basin_volumes_Å3": {"Hf": 18.9, "Zr": 16.0, "Ge": 22.7}}, "ground_state": {"method": "r²SCAN", "program": "our DFT code", "energy_above_hull_meV_per_atom": 0, "magnetic_order": "none"}, "run_times": {"this_property": ["Our DFT code, r²SCAN single point with Bader charges (10 atoms, 448 k-points): 35 s on 4 vCPUs (AMD EPYC)."]}}